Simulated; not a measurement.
{"formula": "SrCaS2", "space_group": "R-3m", "property": "infrared spectrum", "method": {"name": "r²SCAN+rVV10, from the harmonic vibrations at Γ and the Born charges, with the response to a field in r²SCAN", "program": "dft", "known_error": "In our tests of r²SCAN on 200 measured infrared and Raman lines of 41 crystals, half of the frequencies were within 1.6% and nine in ten within 7%, soft ones worst, but no intensity was compared with a measurement."}, "notes": ["By symmetry, the optical modes are A1g + Eg, seen in Raman spectra alone; and 2A2u + 2Eu, seen in infrared spectra alone.", "Only a few kinds of bond are examined in naming a mode's motion, so it may also stretch others.", "The lines are at their harmonic, transverse frequencies. Stability away from Γ wasn't calculated. Intensities are areas, averaged over directions and for a mole of the formula as it's written. A relative one has the largest as 100, and is null where symmetry forbids the line. Brackets give the direction of the field that is absorbed. Only the main shares of the kinetic energy are given.", "The remaining notes are on the crystal's structure and ground state.", "The gap in r²SCAN+rVV10 is typically 20 to 30% too narrow, by our tests."], "structure": {"cell": {"a": 4.133, "c": 20.271}, "sites": [["Sr", "3a", 0, 0, 0], ["Ca", "3b", 0, 0, 0.5], ["S", "6c", 0, 0, 0.2455]], "relaxed_in": "r²SCAN+rVV10", "starting_structure": "a calculated one from the Alexandria database"}, "values": {"infrared_active_lines": 4, "strongest_line_cm-1": 213, "its_intensity_km_per_mol": 1049, "total_intensity_km_per_mol": 1583, "highest_polar_longitudinal_frequency_cm-1": 329, "lines": [{"frequency_cm-1": 134, "symmetry": "Eu (⊥ c)", "relative_intensity": 1, "raman_active": false, "kinetic_energy": "Sr 47%, Ca 46%"}, {"frequency_cm-1": 196, "symmetry": "A2u (∥ c)", "relative_intensity": 32, "raman_active": false, "kinetic_energy": "S 54%, Sr 45%", "motion": "stretches Sr–S"}, {"frequency_cm-1": 198, "symmetry": "Eg", "relative_intensity": null, "raman_active": true, "kinetic_energy": "S 100%"}, {"frequency_cm-1": 213, "symmetry": "Eu (⊥ c)", "relative_intensity": 100, "raman_active": false, "kinetic_energy": "S 59%, Ca 34%", "motion": "stretches Ca–S"}, {"frequency_cm-1": 248, "symmetry": "A2u (∥ c)", "relative_intensity": 18, "raman_active": false, "kinetic_energy": "Ca 79%", "motion": "stretches Ca–S"}, {"frequency_cm-1": 263, "symmetry": "A1g", "relative_intensity": null, "raman_active": true, "kinetic_energy": "S 100%"}]}, "ground_state": {"method": "r²SCAN+rVV10", "program": "dft", "energy_above_hull_meV_per_atom": 13, "magnetic_order": "none"}, "notes_on_the_results": {"notes": ["The Born charges, as means over directions and each element's atoms, are 2.37 for Sr, 2.32 for Ca and −2.34 for S."]}, "run_times": {"this_property": ["r²SCAN+rVV10 finite-difference Γ-point phonons with their ground state (4 atoms, 108 k-points): 17 s on 4 vCPUs (AMD EPYC).", "r²SCAN DFPT permittivity and Born charges with their ground state (4 atoms, 108 k-points, further k-points of its own for the field's response): 12 s on 4 vCPUs (AMD EPYC).", "Together these used 1.9 vCPU-minutes."]}}